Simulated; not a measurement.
{"formula": "AcZnI", "space_group": "P-3m1", "property": "one free layer's structure and bands, and the energy to peel it off the crystal", "method": {"name": "r²SCAN+rVV10, with HSE06 for the gap that is marked so", "program": "dft", "known_error": "Layers with moments or a Hubbard U are all but untested against measurement, and in our tests of r²SCAN+rVV10 on others its exfoliation energies lay within the wide scatter of measurements for three crystals and 35% under the one measurement for a fourth, the gaps of 11 monolayers were on average a fifth narrower than tunnelling spectra give on a substrate (which itself narrows them), and the ionisation energies of three dichalcogenides were within 0.15 eV of the usual values on a substrate, so that with the narrow gaps their affinities came out 0.4 to 0.6 eV too large, while wide-gap BN's ionisation energy was 1.5 eV too small. Those tests were all without HSE06."}, "notes": ["The layer's other figures leave out spin–orbit coupling.", "The free layer keeps the order of spins that it has within the crystal, and no other was tried.", "Without a Hubbard U, r²SCAN can turn an insulating oxide or halide with moments into a metal, so the real layer may have a much wider gap.", "The shortest contact between the crystal's layers is I–I.", "The layer was relaxed with about 14 Å of vacuum between its images, keeping its symmetry, and wasn't tested for distortions or unstable vibrations. Its cell is converged to about 0.3% by its stress, with any steps made between relaxations in fixed cells.", "The space group and the ground state are the bulk crystal's, as are the sizes of the errors in the later notes, though their warnings about the method hold for the layer too.", "The remaining notes are on the crystal's structure and ground state.", "Without a U, r²SCAN+rVV10 can turn an insulating oxide or halide with moments into a metal."], "caution": "Some of these results are doubtful; see the notes after them.", "structure": {"free_layer": {"layer_group_in_its_standard_setting": "p-3m1", "cell": {"a": 4.527, "b": 4.527, "gamma": 120.0}, "columns": ["element", "x", "y", "height_Å"], "atoms": [["Zn", 0.3333, 0.6667, -0.04], ["Zn", 0.6667, 0.3333, 0.04], ["Ac", 0.0, 0.0, -2.034], ["Ac", 0.0, 0.0, 2.034], ["I", 0.6667, 0.3333, -4.258], ["I", 0.3333, 0.6667, 4.258]], "relaxed_in": "r²SCAN+rVV10"}, "bulk_crystal": {"cell": {"a": 4.527, "c": 11.835}, "sites": [["Zn", "2d", "1/3", "2/3", 0.0034], ["Ac", "2c", 0, 0, 0.172], ["I", "2d", "1/3", "2/3", 0.6405]], "relaxed_in": "r²SCAN+rVV10", "starting_structure": "a calculated one from the Alexandria database"}}, "values": {"exfoliation_energy_meV_per_Å2": 12.4, "exfoliation_energy_meV_per_atom": 37, "layer_band_gap_eV": 0.05, "layer_gap_is_direct": false, "layer_least_direct_gap_eV": 0.29, "layer_valence_top_at": "Γ", "layer_conduction_bottom_at": "M", "layer_band_gap_hse06_eV": 0.16, "layer_band_gap_with_spin_orbit_eV": 0.0, "layer_ionisation_energy_eV": 4.19, "layer_electron_affinity_eV": 4.14, "layer_magnetic_order": "antiferromagnetic", "layer_thickness_between_outermost_nuclei_Å": 8.52, "layer_strain_when_freed_percent": 0.0, "layer_spacing_in_the_crystal_Å": 11.84, "shortest_contact_between_layers_Å": 4.23}, "ground_state": {"method": "r²SCAN+rVV10", "program": "dft", "energy_above_hull_meV_per_atom": 2, "magnetic_order": "antiferromagnetic"}, "notes_on_the_results": {"notes": ["Where the edges lie is less sure than the gap, since other valleys may come close.", "In HSE06, by the DFT code, at the same positions and without spin–orbit coupling, the layer's gap is 0.16 eV. The crystal's gap in HSE06 is 0.11 eV.", "In the DFT code's r²SCAN+rVV10, the layer's gap is none, or under 0.05 eV, with spin–orbit coupling and 0.05 eV without. The run with the coupling was started with the spins along the layer's normal. The coupling may have inverted the bands, which wasn't tested.", "The remaining notes are on the crystal's structure and ground state.", "The crystal's relaxation began in space group C2/m with 6 atoms in the primitive cell, and ended within 0.03 Å of the higher symmetry of space group P-3m1.", "Only some starts reach its moments, and DFT often gives such a metal moments that the real one lacks, so this one's may not be real.", "Spin–orbit coupling takes the ground state's density of states at the Fermi level from 0.12 to 0.18 per eV per atom."]}, "run_times": {"this_property": ["r²SCAN+rVV10 single point, 5 runs (spin-polarised): from 1.7 min (6 atoms, 144 k-points, cell with vacuum) to 26 min (12 atoms, 432 k-points) on 16 vCPUs (Intel Xeon), summing to 56 min.", "r²SCAN+rVV10 single point (6 atoms, 144 k-points, spin-polarised, cell with vacuum): 3.7 min on 4 vCPUs (Intel Xeon).", "r²SCAN+rVV10 relaxation in a fixed cell (6 atoms, 144 k-points, spin-polarised, cell with vacuum, 3 steps): 1.8 min on 16 vCPUs (Intel Xeon).", "r²SCAN+rVV10 single point with band energies, 5 runs (6 atoms, 144 k-points, spin-polarised): from 54 s (bands at 20 k-points, cell with vacuum) to 2.1 min (bands at 77 k-points, cell with vacuum) on 16 vCPUs (Intel Xeon), summing to 7.8 min.", "HSE06 single point with band energies, 4 runs (spin-polarised): from 52 s (6 atoms, 25 k-points, bands at 4 k-points, cell with vacuum) to 75 s (12 atoms, 15 k-points, bands at 7 k-points) on 32 vCPUs (Intel Xeon), summing to 4.2 min.", "r²SCAN+rVV10+SOC single point with band energies (6 atoms, 144 k-points, bands at 9 k-points): 4.8 min on 16 vCPUs (Intel Xeon).", "Together these used 21 vCPU-hours."]}}